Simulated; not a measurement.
{"formula": "Ga2Te3", "space_group": "Imm2", "property": "a calculation that gave no result", "of": {"calculation": "a switching path"}, "method": {"name": "a switching path, for the crystal as relaxed in r²SCAN+rVV10", "program": "The DFT code for the ground state"}, "notes": ["The remaining notes are on the crystal's structure and ground state.", "Without spin–orbit coupling, a narrow gap in r²SCAN+rVV10 of a compound of Sb, Te, Hg or Tl can be too wide as well as too narrow."], "structure": {"cell": {"a": 4.155, "b": 12.533, "c": 6.013}, "sites": [["Ga", "4d", 0, 0.1613, 0], ["Te", "2a", 0, 0, 0.2603], ["Te", "4d", 0, 0.3439, 0.2208]], "relaxed_in": "r²SCAN+rVV10", "starting_structure": "a calculated one from the Materials Project"}, "ground_state": {"method": "r²SCAN+rVV10", "program": "dft", "energy_above_hull_meV_per_atom": 11, "magnetic_order": "none"}, "notes_on_the_results": {"notes": ["The polarisation would be the change from a reference, a non-polar structure halfway to the reversed crystal, and each one that DFT was given couldn't be relaxed, or changed too far as it relaxed. The search found only far references, which take a large shear, or a shift of over 1.2 Å for some atom or 0.56 Å as a root mean square. A real crystal may well not switch by so long a route. Of four far references that were found, DFT was given only the nearest two.", "The remaining notes are on the crystal's structure and ground state.", "The crystal lies 11 meV per atom above another structure of this formula, one from the Materials Project in space group Cc."]}, "run_times": {"this_calculation": ["The learned potential PET-OMat, screening of polarisation-switching paths (5 atoms, 4 paths): 19 s on 4 vCPUs (AMD EPYC).", "r²SCAN+rVV10 relaxation (5 atoms, 135 k-points, 13 steps): 44 s on 4 vCPUs (Intel Xeon).", "r²SCAN+rVV10 relaxation, 5 runs (5 atoms): from 14 s (320 k-points, 7 steps) to 42 s (288 k-points, 10 steps) on 16 vCPUs, summing to 2.0 min.", "Together these used 37 vCPU-minutes."]}}